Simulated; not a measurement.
{"formula": "ZrNbC2", "space_group": "R-3m", "property": "surface energy and work function", "of": {"face": "(1 0 -1 1)", "termination": "half a plane of Zr, with C at 0.68 Å beneath it as cut"}, "method": {"name": "r²SCAN on a slab", "program": "dft", "known_error": "In our r²SCAN tests, work functions were 0.2 eV too low on average and up to 0.7 (37 faces of 16 crystals), and five elements' mean surface energies within 21% of measurement; compounds' are untested."}, "notes": ["The surface stress is rough: in our test on one face of a metal, it went from 0.8 to 1.9 N/m with the mesh and the thickness.", "The cut leaves half of one plane on each side, and a face that ends in a whole plane can have very different values.", "The slab is bare and stoichiometric. A learned potential (PET-OMat) chose its cut and starting positions, from which r²SCAN relaxed it. A reconstruction may have been missed, and no other thickness was tried."], "values": {"surface_energy_J_per_m2": 2.81, "work_function_eV": 2.28, "tensile_surface_stress_averaged_over_directions_N_per_m": 0.6, "outer_atoms_move_out_from_slab_middle_A": {"Zr": -0.1}}, "structure": {"cell": {"a": 3.24, "c": 15.938}, "sites": [["Zr", "3a", 0, 0, 0], ["Nb", "3b", 0, 0, 0.5], ["C", "6c", 0, 0, 0.2461]], "relaxed_in": "r²SCAN", "starting_structure": "a calculated one from the Materials Project", "slab": {"atoms": 48, "thickness_A": 16.6, "surface_cell": {"a": 5.63, "b": 6.48, "gamma": 73.3}}}, "ground_state": {"method": "r²SCAN", "program": "dft", "energy_above_hull_meV_per_atom": 0, "magnetic_order": "none"}, "notes_on_the_results": {"notes": ["The cut breaks 17.2 Zr–C (2.33 Å), 17.2 Zr–Nb (3.25 Å), 17.2 Zr–Zr (3.24 Å), 11.4 Nb–C (2.26 Å) and 11.4 Nb–Nb (3.24 Å) bonds per nm², for the two new faces together.", "Another cut of this face gives 3.16 J/m², as the mean of its two sides."]}, "run_times": {"this_property": ["The learned potential PET-OMat, first guess at the structure, which DFT may not use (4 atoms): 9 s on 4 vCPUs (Intel Xeon).", "The learned potential PET-OMat, screening and relaxations of candidate slabs, 3 runs (at most 112 atoms): from 21 s (1 face) to 81 s (13 faces) on 16 vCPUs (AMD EPYC), summing to 2.1 min.", "r²SCAN relaxation in a fixed cell (28 atoms, 72 k-points, cell with vacuum, 6 steps): 51 s on 4 vCPUs (AMD EPYC 9R45).", "r²SCAN single point, 2 runs: 39 s (4 atoms, 4,437 k-points) and 71 s (28 atoms, 153 k-points, cell with vacuum) on 4 vCPUs (Intel Xeon 6975P-C).", "r²SCAN relaxation in a fixed cell, 3 runs (cell with vacuum): from 32 s (24 atoms, 84 k-points, 7 steps) to 1.9 min (48 atoms, 42 k-points, 6 steps) on 16 vCPUs, summing to 3.1 min.", "r²SCAN single point, 5 runs: from 20 s (8 atoms, 2,210 k-points) to 2.3 min (48 atoms, 90 k-points, cell with vacuum) on 16 vCPUs, summing to 5.7 min.", "r²SCAN single point (4 atoms, 4,080 k-points): 53 s on 4 vCPUs (Intel Xeon).", "Together these used 3.2 vCPU-hours.", "These runs were for 4 cuts of its faces together."]}}